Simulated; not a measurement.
{"formula": "Sb3AsTe6", "space_group": "P2_1/m", "property": "surface energy and band edges", "of": {"face": "(1 0 -1)", "termination": "Te, with Sb at 0.84 Å beneath it as cut"}, "method": {"name": "r²SCAN+rVV10 on a slab, with HSE06 for the band edges that are marked so", "program": "dft", "known_error": "In our tests on ten faces, ionisation energies were on average 0.4 eV off in HSE06 and 0.8 in r²SCAN, and up to 1.1 and 1.7 too low (MgO), and seven faces' affinities 0.3 and 0.4 eV off on average, and up to 0.9 and 1.2; the surface energy is untested."}, "notes": ["Layers, chains or molecules can stay where the learned potential left them, with forces under the limit, so the outer atoms' moves are unsure.", "The cut parts a slightly buckled plane of atoms, and a face that ends in the whole plane can have very different values.", "The cut breaks 3.3 Sb–Te (3.00 Å) bonds per nm², for the two new faces together.", "The slab is bare and stoichiometric. A learned potential (PET-OMat) chose its cut and starting positions, from which r²SCAN+rVV10 relaxed it, with its middle held. A reconstruction may have been missed.", "The values leave out spin–orbit coupling.", "The remaining notes are on the crystal's structure and ground state.", "Without spin–orbit coupling, a narrow gap in r²SCAN+rVV10 of a compound of Sb, Te, Hg or Tl can be too wide as well as too narrow."], "caution": "The crystal's structure or ground state is in some doubt; see the notes after the results.", "structure": {"cell": {"a": 13.157, "b": 4.196, "c": 13.163, "beta": 112.34}, "sites": [["Sb", "2e", 0.0626, 0.25, 0.3101], ["Sb", "2e", 0.4157, 0.25, 0.8566], ["Sb", "2e", 0.6474, 0.25, 0.5666], ["As", "2e", 0.8007, 0.25, 0.0378], ["Te", "2e", 0.0518, 0.25, 0.9119], ["Te", "2e", 0.249, 0.25, 0.2529], ["Te", "2e", 0.399, 0.25, 0.0683], ["Te", "2e", 0.4418, 0.25, 0.6136], ["Te", "2e", 0.768, 0.25, 0.2225], ["Te", "2e", 0.8678, 0.25, 0.5258]], "relaxed_in": "r²SCAN+rVV10", "starting_structure": "a calculated one from the Alexandria database", "slab": {"atoms": 40, "thickness_A": 21.9, "surface_cell": {"a": 4.2, "b": 14.65, "gamma": 90.0}}}, "values": {"surface_energy_J_per_m2": 0.29, "ionisation_energy_eV": 4.83, "electron_affinity_eV": 4.66, "ionisation_energy_hse06_eV": 4.93, "electron_affinity_hse06_eV": 4.57, "gap_at_face_eV": 0.17, "tensile_surface_stress_averaged_over_directions_N_per_m": 0.1, "outer_atoms_move_out_from_slab_middle_A": {"Te": -0.09}}, "ground_state": {"method": "r²SCAN+rVV10", "program": "dft", "energy_above_hull_meV_per_atom": 42, "magnetic_order": "none"}, "notes_on_the_results": {"notes": ["Another cut of this face gives 0.25 J/m², as the mean of its two sides.", "The remaining notes are on the crystal's structure and ground state.", "The ground state's band edges weren't searched for again with spin–orbit coupling, so its gap with that may be too wide."]}, "run_times": {"this_property": ["The learned potential PET-OMat, first guess at the structure, which DFT may not use (20 atoms): 10 s on 4 vCPUs (AMD EPYC).", "The learned potential PET-OMat, screening and relaxations of candidate slabs, 3 runs (at most 128 atoms): from 70 s (1 face) to 9.1 min (14 faces) on 16 vCPUs, summing to 12 min.", "r²SCAN+rVV10 relaxation in a fixed cell (40 atoms, 6 k-points, cell with vacuum, 8 steps): 36 s on 16 vCPUs (AMD EPYC).", "r²SCAN+rVV10 relaxation in a fixed cell (20 atoms, 12 k-points, cell with vacuum, 6 steps): 1.7 min on 4 vCPUs (AMD EPYC 9R45).", "r²SCAN+rVV10 single point, 4 runs: from 32 s (20 atoms, 84 k-points) to 2.0 min (20 atoms, 21 k-points, cell with vacuum) on 4 vCPUs, summing to 4.5 min.", "r²SCAN+rVV10 relaxation in a fixed cell, 6 runs (cell with vacuum): from 31 s (20 atoms, 12 k-points, 7 steps) to 2.1 min (40 atoms, 12 k-points, 9 steps) on 16 vCPUs (AMD EPYC), summing to 7.3 min.", "r²SCAN+rVV10 single point, 10 runs: from 15 s (20 atoms, 14 k-points, cell with vacuum) to 74 s (60 atoms, 14 k-points, cell with vacuum) on 16 vCPUs (AMD EPYC), summing to 6.2 min.", "r²SCAN+rVV10 single point, 3 runs (20 atoms, 8 k-points, cell with vacuum): 33 to 39 s each on 4 vCPUs (AMD EPYC), summing to 1.8 min.", "r²SCAN+rVV10 single point with band energies, 5 runs: from 13 s (20 atoms, 36 k-points, bands at 1 k-point) to 2.0 min (60 atoms, 14 k-points, bands at 15 k-points, cell with vacuum) on 16 vCPUs (AMD EPYC), summing to 6.7 min.", "HSE06 single point with band energies, 3 runs (20 atoms, 18 k-points): from 46 s (bands at 3 k-points) to 67 s (bands at 11 k-points) on 32 vCPUs (AMD EPYC), summing to 3.0 min.", "HSE06 single point, 4 runs (cell with vacuum): from 82 s (20 atoms, 8 k-points) to 3.2 min (40 atoms, 4 k-points) on 16 vCPUs (AMD EPYC), summing to 7.8 min.", "Together these used 13 vCPU-hours.", "These runs were for 4 cuts of its faces together."]}}